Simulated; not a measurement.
{"property": "how strain changes a point defect's energies", "host": "B2 NiAl", "formula": "NiAl", "defect": "Sb on a site of Al", "symbol": "Sb_Al", "method": "Plane-wave PAW DFT, in a supercell of 128 sites with 6×6×6 k-points, Methfessel–Paxton smearing of 0.2 eV and the defect's own symmetry, at 0 K and without vibrations, dispersion or spin–orbit coupling. It started on that site and was rattled and relaxed, and no other site was searched. PBEsol relaxed the atoms to 0.005 eV/Å without strain, and to 0.01 at each strain of the series. r²SCAN and RPBE each moved the atoms again, without strain. Each method has its own lattice and elastic constants, and its cutoff's middle is 390 eV in PBEsol, 570 eV in r²SCAN and 390 eV in RPBE. Each relaxed cell was searched for lower electronic states of that symmetry. A strained one starts from the unstrained structure and magnetic order, so another form may come lower under strain. Dipoles come from the stress less the perfect supercell's, averaged over the defect's own symmetry.", "known_error": "On about 4×4×4 k-points the main method (PBEsol, or RPBE in Fe, Co and Ni) missed 63 measured volumes of solutes and vacancies in elemental metals by just over 25% of their mean size on average, with every clear sign right, which narrowly fails a mark that was set beforehand. It was worst in iron and for both vacancies that were checked, whose contractions came out about twice the measured ones. No compound was checked. The series' departures from straight lines depend on the k-mesh, and are unsure.", "definitions": "Strain and stress are positive in tension. The conventional cell's a lies along x and its b in the plane of x and y, and tensors are listed as xx, yy, zz, yz, xz and xy. The elastic dipole is minus the formation energy's slope in the strain, with the atoms' chemical potentials fixed. The relaxation volume is that energy's slope in the pressure, where 1 Å³ is 6.24 meV/GPa. It's the crystal's change of volume at a fixed number of sites. An atom's listed neighbours are only its nearest, and may leave out bonds that are over about a tenth longer. Under biaxial strain the crystal is a film on the named plane with a free face, and under uniaxial stress a bar along the named direction with free sides, both by linear elasticity.", "notes": [], "host_crystal": {"space_group": "Pm-3m", "a_b_c_Å": {"PBEsol": [2.862, 2.862, 2.862], "r²SCAN": [2.864, 2.864, 2.864], "RPBE": [2.916, 2.916, 2.916]}, "volume_per_atom_Å3": {"PBEsol": 11.72, "r²SCAN": 11.74, "RPBE": 12.4}, "bulk_modulus_GPa": {"PBEsol": 173, "r²SCAN": 176, "RPBE": 149}, "elastic_constants_in_PBEsol_GPa": {"C11": 225, "C12": 147, "C44": 128}}, "structure_in_PBEsol": {"point_group_within_0.04_Å": "m-3m", "in_words": "One Sb has 8 Ni at 2.54 Å, and lies on a site of Al, which in the perfect crystal has 8 neighbours at a mean 2.48 Å.", "nearest_atoms_Å": ["Sb 0.00 0.00 0.00", "Ni -1.47 -1.47 -1.47", "Ni -1.47 -1.47 1.47", "Ni 1.47 -1.47 -1.47", "Ni 1.47 -1.47 1.47", "Ni -1.47 1.47 -1.47", "Ni 1.47 1.47 -1.47", "Ni -1.47 1.47 1.47", "Ni 1.47 1.47 1.47"]}, "Bader_charges_and_volumes_in_PBEsol": "Sb -0.07 e and 17.3 Å³; the perfect host's Al +1.74 e and 6.2 Å³; the perfect host's Ni -1.74 e and 17.2 Å³", "elastic_dipole_eV": {"PBEsol": [8.3, 8.3, 8.3, 0.0, 0.0, 0.0], "r²SCAN": [8.6, 8.6, 8.6, 0.0, 0.0, 0.0], "RPBE": [7.9, 7.9, 7.9, 0.0, 0.0, 0.0]}, "relaxation_volume_Å3": {"PBEsol": 7.7, "r²SCAN": 7.9, "RPBE": 8.5}, "slopes_of_the_formation_energy": {"meV_per_%_of_biaxial_strain": {"(0 0 1)": {"PBEsol": -58, "r²SCAN": -62, "RPBE": -55}}, "meV_per_%_of_strain_under_uniaxial_stress": {"[1 0 0]": {"PBEsol": -17, "r²SCAN": -19, "RPBE": -17}}}, "agreement_of_the_methods": "Each of the defect's volumes and slopes has 3 methods. Of the 3 that aren't close to zero, they agree on every sign, and their range is a median 12% of the largest size.", "series_in_PBEsol": {"hydrostatic_pressure": {"volume_change_%": [-1.5, 0.0, 1.5], "pressure_GPa": [2.68, 0.0, -2.5], "defect": {"change_in_formation_energy_meV": [127, 0, -122], "mean_distance_from_Sb_to_its_8_nearest_Ni_Å": [2.528, 2.54, 2.553]}}, "biaxial_strain_on_(0 0 1)": {"strain_%": [-2.0, -1.0, 0.0, 1.0, 2.0], "stress_GPa": [-3.42, -1.75, 0.0, 1.86, 3.87], "volume_change_per_unit_strain": 0.69, "defect": {"change_in_formation_energy_meV": [122, 58, 0, -59, -113], "mean_distance_from_Sb_to_its_8_nearest_Ni_Å": [2.531, 2.535, 2.54, 2.546, 2.553]}}, "uniaxial_stress_along_[1 0 0]": {"strain_%": [-1.0, 0.0, 1.0], "stress_GPa": [-1.16, 0.0, 1.02], "volume_change_per_unit_strain": 0.21, "defect": {"change_in_formation_energy_meV": [16, 0, -18], "mean_distance_from_Sb_to_its_8_nearest_Ni_Å": [2.539, 2.54, 2.542]}}}, "run_times": ["PBEsol relaxation, in the DFT code (128 atoms): 44 s on 32 vCPUs (AMD EPYC 9755).", "PBEsol relaxation and search for lower states of the perfect supercell, in the DFT code (128 atoms): 56 s on 32 vCPUs (AMD EPYC).", "PBEsol relaxation and search for lower states, in the DFT code (128 atoms): 148 s on 32 vCPUs (Intel Xeon).", "PBEsol relaxations and searches for lower states under strain of the perfect supercell, in the DFT code, 3 runs (128 atoms): 116 to 393 s each on 32 vCPUs (AMD EPYC).", "PBEsol relaxations and searches for lower states under strain, in the DFT code, 3 runs (128 atoms): 381 to 692 s each on 32 vCPUs (Intel Xeon).", "r²SCAN relaxation and search for lower states of the perfect supercell, in the DFT code (128 atoms): 123 s on 32 vCPUs (AMD EPYC).", "r²SCAN relaxation and search for lower states, in the DFT code (128 atoms): 306 s on 32 vCPUs (AMD EPYC).", "RPBE relaxation and search for lower states of the perfect supercell, in the DFT code (128 atoms): 76 s on 32 vCPUs (AMD EPYC).", "RPBE relaxation and search for lower states, in the DFT code (128 atoms): 117 s on 32 vCPUs (Intel Xeon)."]}